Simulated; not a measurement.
{"formula": "Ru2TiSi", "space_group": "Fm-3m", "property": "relaxed structure and ground state", "method": {"name": "MS2", "program": "VASP 6.6.1", "in_general": "The crystal is relaxed with density functional theory in VASP, a plane-wave PAW code, using MS2, a meta-GGA functional, with spin. DFT starts from a learned potential's guess (PET-MAD or PET-OMat) where that lies near the starting structure, and from the starting structure too where the guess goes far. A few collinear magnetic orders are tried wherever a moment survives, and the relaxation keeps the starting symmetry unless such an order lowers it. All this is at 0 K, for perfectly ordered crystals, without zero-point energy, spin–orbit coupling, a Hubbard U or long-range dispersion forces. VASP gives the energies, forces and stresses, and our own optimiser moves the atoms and the cell, with the stress corrected for the finite cutoff. In our tests, runs on one structure settled in states up to 0.17 eV per atom apart, and volumes were up to 8% too small."}, "structure": {"cell": {"a": 5.952}, "sites": [["Ru", "8c", 0.25, 0.25, 0.25], ["Ti", "4a", 0, 0, 0], ["Si", "4b", 0.5, 0.5, 0.5]], "relaxed_in": "MS2", "starting_structure": "a calculated one from the Materials Cloud three-dimensional crystals database, as copied in the data set Massive Atomic Diversity", "before_relaxation": {"space_group": "Fm-3m", "cell": {"a": 5.933}, "sites": [["Ru", "8c", 0.25, 0.25, 0.25], ["Ti", "4a", 0, 0, 0], ["Si", "4b", 0.5, 0.5, 0.5]]}}, "values": {"volume_Å3_per_atom": 13.18, "density_g_per_cm3": 8.76, "formation_energy_eV_per_atom": -0.923, "band_gap_eV": 0.25, "least_direct_gap_eV": 0.96, "magnetic_order": "none"}, "notes_on_the_results": {"notes": ["Relaxed Ru₂TiSi: space group Fm-3m, 4 atoms in the primitive cell, 13.18 Å³ per atom, 8.76 g/cm³", "Neighbours: Ru has 4 Ti at 2.58 Å, 4 Si at 2.58 Å and 6 Ru at 2.98 Å. Ti has 8 Ru at 2.58 Å and 6 Si at 2.98 Å. Si has 8 Ru at 2.58 Å and 6 Ti at 2.98 Å.", "Formation energy: −0.923 eV per atom, from hcp Ru (space group P6_3/mmc), hcp Ti (space group P6_3/mmc) and Si (space group Fd-3m).", "Magnetism: no moments survive from a start with parallel spins.", "Band gap (MS2): 0.25 eV, indirect, from Γ to X. The least direct gap is 0.96 eV, at Γ."]}, "run_times": {"this_calculation": ["The learned potential PET-MAD, first guess at the structure, which DFT may not use (4 atoms): 12 s on 4 vCPUs (Intel Xeon).", "VASP, MS2 single point, 3 runs (4 atoms): from 31 s (5×5×5 k-mesh, spin-polarised, light settings) to 44 s (8×8×8 k-mesh) on 4 vCPUs, summing to 1.9 min.", "The learned potential PET-OMat, finite-difference Hessian to precondition DFT's relaxation (4 atoms): 7 s on 4 vCPUs (AMD EPYC).", "VASP, MS2 relaxation (4 atoms, 6×6×6 k-mesh, 3 steps): 72 s on 4 vCPUs (AMD EPYC).", "VASP, MS2 single point with band energies (4 atoms, 7×7×7 k-mesh, bands at 114 k-points): 2.7 min on 4 vCPUs (AMD EPYC).", "Together these used 24 vCPU-minutes."]}}